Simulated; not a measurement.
{"formula": "Ba4TeSe3", "space_group": "I4/mmm", "property": "relaxed structure and formation energy", "method": {"name": "r²SCAN+rVV10", "program": "dft"}, "notes": ["A learned potential took the relaxation's first steps, and DFT finished it. No distortion of lower symmetry was looked for, except any that an order of spins or orbitals brings, so the crystal may be unstable against one.", "The values with spin–orbit coupling rest on a further run, with no atom moved. All the others leave it out.", "The hull is built from a list of measured and predicted phases of these elements, in the same method. Most of those were relaxed by a learned potential and then loosely by DFT, which in a few left the potential's cell as it was.", "A label such as Ba1 counts that element's sites, in the structure's order.", "The formation energy is relative to bcc Ba, trigonal Te and trigonal Se.", "The gap in r²SCAN+rVV10 is typically 20 to 30% too narrow, by our tests.", "With spin–orbit coupling a gap in r²SCAN+rVV10 is usually too narrow, so it needn't be nearer the real one than the gap without."], "values": {"formation_energy_eV_per_atom": -2.302, "energy_above_hull_meV_per_atom": 23, "cohesive_energy_eV_per_atom": 4.74, "band_gap_eV": 2.15, "gap_is_direct": true, "least_direct_gap_eV": 2.15, "density_g_per_cm3": 5.0, "volume_Å3_per_atom": 37.93, "magnetic_order": "none", "formation_energy_with_spin_orbit_eV_per_atom": -2.3, "band_gap_with_spin_orbit_eV": 1.96, "least_direct_gap_with_spin_orbit_eV": 1.96, "dimensions_of_bonding": 3, "is_polar": false, "nearest_neighbours_Å": {"Ba–Se": 3.24, "Ba–Te": 3.36}, "neighbours": {"Ba1": "4 Se (2 at 3.35 and 2 at 3.36 Å) and 2 Te at 3.36 Å [BaSe₄Te₂ octahedron]", "Ba2": "5 Se (1 at 3.24 and 4 at 3.36 Å) and 1 Te at 3.46 Å [BaSe₅Te octahedron]", "Te": "6 Ba (4 at 3.36 and 2 at 3.46 Å)", "Se1": "6 Ba (2 at 3.24 and 4 at 3.36 Å)", "Se2": "6 Ba (2 at 3.35 and 4 at 3.36 Å)"}, "lowest_mixture_of_other_formulas": [{"formula": "BaSe", "space_group": "Fm-3m", "share_of_atoms": 0.75, "formation_energy_eV_per_atom": -2.395, "structure_is_from": "the Materials Project"}, {"formula": "BaTe", "space_group": "Fm-3m", "share_of_atoms": 0.25, "formation_energy_eV_per_atom": -2.114, "structure_is_from": "the Materials Project"}], "energy_above_that_mixture_meV_per_atom": 23}, "structure": {"cell": {"a": 6.726, "c": 13.414}, "sites": [["Ba", "4c", 0, 0.5, 0], ["Ba", "4e", 0, 0, 0.2583], ["Te", "2a", 0, 0, 0], ["Se", "2b", 0, 0, 0.5], ["Se", "4d", 0, 0.5, 0.25]], "relaxed_in": "r²SCAN+rVV10", "before_relaxation": {"source": "a calculated one from the Alexandria database", "space_group": "I4/mmm", "cell": {"a": 6.799, "c": 13.563}, "sites": [["Ba", "4c", 0, 0.5, 0], ["Ba", "4e", 0, 0, 0.2581], ["Te", "2a", 0, 0, 0], ["Se", "2b", 0, 0, 0.5], ["Se", "4d", 0, 0.5, 0.25]]}}, "notes_on_the_results": {"notes": ["Through its 2 Te and 4 Se, Ba1 shares edges with 12 Ba, and corners with 6 Ba (Ba–Se/Te–Ba 180°). Through its 1 Te and 5 Se, Ba2 shares edges with 12 Ba, and corners with 6 Ba (Ba–Se/Te–Ba 176 to 180°).", "Another structure of this formula, one from OQMD in space group Pmmm, lies 4 meV per atom below the crystal, which counts as a tie, and has nearly the same volume.", "No moments survive from a start with parallel spins.", "The band gap is direct, at Γ."], "on_the_method": {"known_error": "On compounds with a large volume per atom in our tests, it missed measured formation enthalpies by 0.06 eV per atom and volumes by 1.7% on average. Its competing phases and elements may have used any of our builds. Put on one zero, their energies agreed within 0.13 meV per atom in nine of ten, but about one magnetic run in fifty ended in another state."}}, "run_times": {"relaxation_and_ground_state": ["The learned potential PET-MAD, first guess at the structure, which DFT may not use (8 atoms): 14 s on 4 vCPUs (AMD EPYC).", "r²SCAN+rVV10 single point, 2 runs (8 atoms): 9 s (3×3×3 k-mesh) and 14 s (32 k-points, spin-polarised) on 4 vCPUs (Intel Xeon).", "r²SCAN+rVV10 relaxation (8 atoms, 32 k-points, 4 steps): 12 s on 4 vCPUs (Intel Xeon).", "r²SCAN+rVV10 relaxation (8 atoms, 147 k-points, 2 steps): 9 s on 16 vCPUs (Intel Xeon).", "r²SCAN+rVV10 single point with band energies, 2 runs (8 atoms, 32 k-points): 12 s (bands at 6 k-points) and 13 s (bands at 39 k-points) on 4 vCPUs (Intel Xeon).", "r²SCAN+rVV10+SOC single point with band energies, 2 runs (8 atoms, 3×3×3 k-mesh): 6 s (with a search for the band edges over many further k-points) and 7 s (bands at 7 k-points) on 16 vCPUs (Intel Xeon).", "Together these used 11 vCPU-minutes."]}}